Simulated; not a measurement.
{"formula": "Nb3W5", "space_group": "Im-3m", "property": "Bader charges", "method": {"name": "r²SCAN, with Bader's analysis of the density", "program": "our DFT code", "known_error": "In our tests on over 100 crystals, our DFT code's and VASP's mean charges of an element differed by 0.01 e in the median, and by about 0.3 e at most, in perchlorates, where our DFT code's match a calculation with all the electrons."}, "notes": ["Sites are numbered by element in the order of the structure's list, and are given only where an element's atoms differ by 0.05 e or more.", "A Bader charge is not an oxidation state: in a salt it's usually smaller, and in an alloy it also counts how the atoms share the space.", "Our own script averages the atoms' charges, and gives any maximum of the density on a bond between two like atoms of a non-metal or metalloid to those atoms.", "Electrons between the atoms, as in an electride, count as an atom's unless the density has a maximum there.", "The values leave out spin–orbit coupling."], "values": {"mean_charges_e": {"Nb": 0.74, "W": -0.44}, "charges_of_unlike_sites_e": {"W1": -0.24, "W2": -0.49}, "mean_basin_volumes_Å3": {"Nb": 13.9, "W": 18.1}}, "structure": {"cell": {"a": 6.419}, "sites": [["Nb", "6b", 0, 0.5, 0.5], ["W", "2a", 0, 0, 0], ["W", "8c", 0.25, 0.25, 0.25]], "relaxed_in": "r²SCAN", "starting_structure": "a calculated one from the Alexandria database"}, "ground_state": {"method": "r²SCAN", "program": "our DFT code", "energy_above_hull_meV_per_atom": 12, "magnetic_order": "none"}, "run_times": {"this_property": ["Our DFT code, r²SCAN single point with Bader charges (8 atoms, 9×9×9 k-mesh): 22 s on 4 vCPUs (AMD EPYC)."]}}